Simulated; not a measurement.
{"formula": "Ba2SrPt9", "space_group": "R-3m", "property": "Bader charges", "method": {"name": "r²SCAN, with Bader's analysis of the density", "program": "our DFT code", "known_error": "In our tests on over 100 crystals, our DFT code's and VASP's mean charges of an element differed by 0.01 e in the median, and by about 0.3 e at most, in perchlorates, where our DFT code's match a calculation with all the electrons."}, "notes": ["Sites are numbered by element in the order of the structure's list, and are given only where an element's atoms differ by 0.05 e or more.", "A Bader charge is not an oxidation state: in a salt it's usually smaller, and in an alloy it also counts how the atoms share the space.", "Our own script averages the atoms' charges, and gives any maximum of the density on a bond between two like atoms of a non-metal or metalloid to those atoms.", "Electrons between the atoms, as in an electride, count as an atom's unless the density has a maximum there.", "The values leave out spin–orbit coupling."], "structure": {"cell": {"a": 5.55, "c": 27.014}, "sites": [["Ba", "6c", 0, 0, 0.1407], ["Sr", "3a", 0, 0, 0], ["Pt", "3b", 0, 0, 0.5], ["Pt", "6c", 0, 0, 0.332], ["Pt", "18h", 0.1663, 0.8337, 0.253]], "relaxed_in": "r²SCAN", "starting_structure": "a calculated one from the Alexandria database"}, "values": {"mean_charges_e": {"Ba": 1.25, "Sr": 1.48, "Pt": -0.44}, "charges_of_unlike_sites_e": {"Pt1": -0.6, "Pt2": -0.31, "Pt3": -0.46}, "mean_basin_volumes_Å3": {"Ba": 21.6, "Sr": 17.3, "Pt": 20.0}}, "ground_state": {"method": "r²SCAN", "program": "our DFT code", "energy_above_hull_meV_per_atom": 26, "magnetic_order": "none"}, "run_times": {"this_property": ["Our DFT code, r²SCAN single point with Bader charges (12 atoms, 392 k-points): 52 s on 4 vCPUs (Intel Xeon)."]}}